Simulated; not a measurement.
{"formula": "CrFe3As4", "space_group": "Pm", "property": "band gap", "method": {"name": "HSE06, without phonons or spin–orbit coupling", "program": "dft", "known_error": "In our tests HSE06 closed several narrow gaps, of up to 0.3 eV, and an optical one of 0.75 eV. A zero can also be false where the real crystal has a lower symmetry."}, "notes": ["The run keeps the crystal's symmetry, so it could miss a gap that needs orbitals or charges to order.", "The remaining notes are on the crystal's structure and ground state.", "r²SCAN puts the magnetic metals Cr, Fe and Co too low in energy beside many of their compounds, so one that has been made can seem unstable, most of all where that element is among its competing phases.", "r²SCAN can give a metal moments that are too large, or that the real one lacks, and can choose the wrong order."], "caution": "The crystal's structure or ground state is in some doubt; see the notes after the results.", "values": {"band_gap_eV": 0.0}, "structure": {"cell": {"a": 5.532, "b": 3.465, "c": 6.203, "beta": 89.55}, "sites": [["Cr", "1a", 0, 0, 0], ["Fe", "1a", 0.4987, 0, 0.9193], ["Fe", "1b", 0.488, 0.5, 0.5073], ["Fe", "1b", 0.9912, 0.5, 0.4128], ["As", "1a", 0.2012, 0, 0.6312], ["As", "1a", 0.7047, 0, 0.2942], ["As", "1b", 0.2939, 0.5, 0.14], ["As", "1b", 0.7827, 0.5, 0.7858]], "relaxed_in": "r²SCAN", "starting_structure": "a calculated one from the Materials Project"}, "ground_state": {"method": "r²SCAN", "program": "dft", "energy_above_hull_meV_per_atom": 49, "band_gap_eV": 0.0, "magnetic_order": "antiferromagnetic"}, "notes_on_the_results": {"notes": ["The remaining notes are on the crystal's structure and ground state.", "Against the structure on which the magnetic orders were first compared, the lowest one's relaxation strains the crystal by up to 2.0% and shifts atoms by up to 0.11 Å."]}, "run_times": {"this_property": ["HSE06 single point with band energies (16 atoms, 70 k-points, bands at 15 k-points, spin-polarised): 2.8 min on 16 vCPUs (Intel Xeon 6975P-C).", "HSE06 single point (16 atoms, 70 k-points, spin-polarised): 2.0 min on 16 vCPUs (Intel Xeon 6975P-C).", "Together these used 75 vCPU-minutes."]}}